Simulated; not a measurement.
{"material": "amorphous SiO₂/largely crystalline HfO₂ with an oxide layer of 75% In and 25% Ho", "family": "dipole layers between amorphous silica and largely crystalline hafnia", "design": {"dopant": "Ho", "codopant": "In", "share": 75}, "added_cations_1e14_per_cm2": {"Ho": 1.81, "In": 5.44}, "method": "Learned potentials made this structure. NEP89 quenched the two films, and PET-MAD relaxed them, and then, with every mass set to 25 u, melted the middle of the stack at 5000 K, held it at 3200 K for 4.5 ps, cooled it to 1400 K in 9 ps and then to 100 K, and relaxed it. r²SCAN in our DFT code at 500 eV (PAW, Γ point, dipole correction) then relaxed it for up to 12 steps, towards 0.12 eV/Å. Atoms tagged 0 stayed where the potentials put them, and those tagged 2 moved as one body. The undoped stacks' and crystalline oxides' values were calculated beforehand in our DFT code, with the same PAW files. A threshold shift is the vacuum step of a blank, which is the same stack with a layer of HfO₂, less this stack's. The learned potential is poor for open 4f shells, so it melted Y in place of Ho, and only the DFT relaxation tells the two apart. There Ho is trivalent, with its 4f electrons held in the core, so their levels are left out of the gap.", "check_against_measurements": "This method missed its check: for six elements, differences between mean shifts were 0.32 V off, where 0.25 was allowed and predicting no change gives 0.44. That supports a large change's direction, and not its size. The other quantities are unchecked. No measured shift was compared for Ho. No measured shift was compared for In.", "limits": "There is no silicon channel, gate metal or fixed charge, and the layer was put at the interface by hand. The potentials have no explicit long-range electrostatics. PET-MAD's energies favour large dipoles more than r²SCAN's do, so it probably exaggerates differences between layers. The slab's free faces can set its gap. The melt's height is fixed by an assumed volume for each oxide, which the added thickness mostly repeats.", "note": "This is one small glass. Its step scatters from glass to glass by 0.6 to 1.2 V, depending on the layer, so only the mean of many is a prediction. A state's shares are as our DFT code divides it among the atoms, and another division would give other shares.", "caution": "Some of these results are doubtful; see the notes after them.", "zero_of_the_shifts": "The blank only adds HfO₂ to HfO₂, which should shift nothing, yet its vacuum step lies 0.26 ± 0.05 V from that of the stack with no layer, for an unknown cause. So the zero of these shifts is unsure by about that much, and those from the blank were mostly more negative than the measured ones. This layer's mean shift is negative from the blank and positive from the stack with no layer, so the calculation doesn't show which way it moves a threshold.", "threshold_shift_of_all_cells_V": {"mean": -0.193, "standard_error": 0.067, "cells": 126, "mean_from_the_stack_with_no_layer": 0.059}, "r2SCAN": {"vacuum_step_hafnia_less_silica_eV": -0.819, "slab_gap_eV": 3.108, "highest_filled_state_shares": {"Si": 0.0, "O": 0.95, "Hf": 0.05, "In": 0.0, "Ho": 0.0}, "lowest_empty_state_shares": {"Si": 0.05, "O": 0.58, "Hf": 0.03, "In": 0.32, "Ho": 0.01}, "threshold_shift_V": -0.875, "largest_force_left_eV_per_angstrom": 0.068, "dopants": {"Ho": {"effective_coordination_number": 5.88, "oxygen_bond_angstrom": 2.295, "share_of_its_oxygens_on_Si": 0.45, "share_of_its_oxygens_on_Hf": 0.64}, "In": {"effective_coordination_number": 4.65, "oxygen_bond_angstrom": 2.119, "share_of_its_oxygens_on_Si": 0.48, "share_of_its_oxygens_on_Hf": 0.48}}, "Si_O_Si_bridges": 40, "oxygens_on_one_Si": 16, "O_O_bonds": 0}, "structure_from_the_learned_potentials": {"cell_angstrom": [10.5, 10.5, 29.0], "elements": "Si O O O O O Si O O O O O Si Si O Si O O O Si O O O Si O Si Si Si O O Si Si O Si Si Si O O O Si Si O Si O O Si O O O O O Si O Si O O O O Si O Si O Si O O O O O O O O O O O O O O O Hf Hf O O O O O Hf Hf Hf Hf O O O O O O O Hf O Hf Hf O Hf O Hf Hf O O O O O Hf O O O O O O Hf O O O Hf O O Hf Hf O Hf O O Hf O Hf Hf O Hf O O O O O O Hf Hf In O In O O In O O O In Ho O Ho O O In O In O O", "tags": "11011111001111111000010010000111011000100000100000101010101000101110011111122212122121211121221121222221222111211212211212111112221221221112221111111111111111111111", "positions_angstrom": [[9.853, 2.71, 11.518], [1.462, 5.123, 9.679], [5.498, 1.942, 7.712], [5.31, 8.358, 11.977], [8.709, 2.062, 12.507], [5.676, 0.18, 10.685], [3.058, 5.453, 9.381], [2.954, 6.745, 10.508], [8.62, 5.064, 6.612], [3.021, 6.167, 7.919], [2.837, 4.191, 13.305], [9.366, 4.164, 10.993], [6.175, 9.125, 10.825], [10.369, 9.918, 16.58], [6.687, 3.404, 13.648], [0.753, 6.784, 13.122], [6.805, 4.104, 10.574], [2.45, 4.68, 5.709], [6.457, 4.384, 7.941], [3.416, 8.642, 6.173], [3.221, 0.674, 7.352], [8.232, 5.819, 9.208], [1.993, 8.897, 6.969], [6.089, 3.212, 6.89], [4.078, 1.842, 15.067], [8.752, 9.887, 7.234], [2.376, 6.126, 6.404], [6.188, 8.374, 7.724], [5.011, 3.895, 5.886], [3.614, 1.493, 9.767], [5.288, 4.079, 11.069], [4.443, 1.129, 11.107], [9.232, 0.253, 5.935], [8.095, 5.088, 10.659], [1.266, 6.676, 10.235], [0.744, 7.982, 7.496], [3.233, 3.182, 7.705], [9.786, 8.64, 7.407], [0.878, 7.695, 9.082], [7.53, 5.58, 7.728], [8.826, 3.444, 6.514], [0.48, 1.343, 7.552], [0.002, 1.269, 5.993], [3.533, 9.895, 5.143], [4.25, 4.508, 9.868], [3.462, 3.5, 6.106], [7.404, 2.807, 6.042], [4.726, 8.61, 7.107], [8.807, 0.345, 8.554], [3.287, 2.171, 5.199], [5.512, 3.84, 16.156], [3.953, 1.818, 8.254], [4.958, 2.598, 11.623], [2.821, 0.724, 5.746], [5.155, 5.138, 12.288], [9.991, 2.781, 5.586], [9.301, 10.472, 17.756], [9.069, 2.975, 8.056], [7.664, 2.082, 13.758], [6.768, 6.92, 7.306], [9.789, 1.638, 8.613], [0.836, 6.633, 6.566], [1.288, 3.835, 13.561], [7.237, 9.408, 7.06], [7.742, 9.187, 11.236], [10.163, 1.834, 10.177], [0.71, 2.877, 12.369], [3.229, 7.18, 5.492], [1.272, 0.677, 5.232], [7.898, 6.1, 11.94], [6.434, 1.595, 17.117], [6.055, 8.456, 9.335], [7.322, 7.543, 14.421], [7.475, 3.83, 18.675], [8.896, 1.852, 20.231], [10.068, 5.362, 23.808], [2.011, 5.367, 23.847], [7.579, 3.619, 22.039], [0.693, 2.513, 16.788], [0.863, 0.112, 23.428], [6.072, 1.875, 20.036], [10.106, 3.611, 21.85], [2.012, 8.861, 23.847], [3.717, 8.999, 20.081], [4.813, 5.373, 23.789], [5.06, 0.204, 19.735], [3.444, 8.866, 22.313], [9.526, 3.632, 19.443], [2.49, 3.44, 19.407], [4.936, 6.231, 14.562], [4.814, 1.873, 23.791], [1.215, 10.162, 19.297], [10.105, 7.113, 21.851], [4.854, 7.118, 21.83], [1.872, 7.398, 19.154], [6.798, 0.691, 13.875], [8.696, 5.369, 22.335], [2.223, 7.341, 13.401], [8.696, 1.869, 22.335], [0.864, 7.114, 23.429], [7.581, 7.121, 22.039], [6.104, 0.121, 23.422], [4.813, 8.87, 23.787], [5.43, 7.601, 16.004], [0.865, 3.613, 23.43], [2.325, 0.113, 22.029], [4.853, 3.616, 21.834], [9.236, 9.408, 15.53], [9.341, 7.021, 18.184], [3.326, 1.861, 20.262], [6.106, 3.62, 23.422], [6.164, 6.212, 19.416], [3.956, 0.308, 17.972], [7.253, 5.371, 23.852], [0.656, 2.336, 19.012], [2.328, 3.616, 22.032], [10.068, 8.869, 23.807], [0.091, 6.714, 19.735], [3.522, 5.14, 20.224], [2.015, 1.862, 23.847], [4.515, 3.537, 18.568], [6.106, 7.121, 23.419], [0.897, 8.719, 16.925], [9.532, 3.502, 17.358], [7.506, 7.665, 19.096], [7.506, 3.468, 16.659], [2.526, 3.03, 17.364], [3.445, 1.866, 22.315], [7.256, 1.872, 23.857], [7.577, 0.122, 22.041], [5.867, 3.813, 19.903], [7.253, 8.872, 23.853], [3.444, 5.368, 22.315], [2.466, 9.11, 18.261], [2.325, 7.116, 22.028], [8.695, 8.872, 22.333], [9.032, 8.793, 20.171], [4.095, 7.709, 17.467], [7.963, 5.188, 15.64], [4.852, 0.119, 21.834], [10.073, 1.863, 23.803], [10.104, 0.109, 21.848], [9.911, 0.162, 19.704], [4.469, 2.146, 17.033], [4.198, 6.977, 19.539], [0.373, 6.965, 11.514], [4.723, 0.242, 13.929], [6.43, 9.317, 19.326], [0.469, 5.247, 13.494], [6.95, 5.527, 13.796], [3.604, 0.447, 12.287], [5.301, 9.438, 15.384], [0.962, 3.259, 15.01], [4.012, 6.876, 12.585], [9.028, 7.145, 15.956], [8.342, 2.094, 15.261], [7.364, 10.448, 16.094], [0.79, 0.667, 16.179], [8.901, 5.464, 20.267], [8.38, 8.083, 12.719], [0.794, 4.854, 19.464], [4.537, 3.82, 14.308], [10.043, 7.572, 13.85], [7.134, 7.946, 17.057]]}, "structure_after_r2SCAN": {"cell_angstrom": [10.5, 10.5, 29.0], "elements": "Si O O O O O Si O O O O O Si Si O Si O O O Si O O O Si O Si Si Si O O Si Si O Si Si Si O O O Si Si O Si O O Si O O O O O Si O Si O O O O Si O Si O Si O O O O O O O O O O O O O O O Hf Hf O O O O O Hf Hf Hf Hf O O O O O O O Hf O Hf Hf O Hf O Hf Hf O O O O O Hf O O O O O O Hf O O O Hf O O Hf Hf O Hf O O Hf O Hf Hf O Hf O O O O O O Hf Hf In O In O O In O O O In Ho O Ho O O In O In O O", "tags": "11011111001111111000010010000111011000100000100000101010101000101110011111122212122121211121221121222221222111211212211212111112221221221112221111111111111111111111", "positions_angstrom": [[9.954, 2.777, 11.471], [1.54, 5.204, 9.782], [5.498, 1.942, 7.712], [5.394, 8.475, 11.97], [8.823, 2.147, 12.47], [5.764, 0.264, 10.639], [3.118, 5.522, 9.405], [3.057, 6.863, 10.47], [8.62, 5.064, 6.612], [3.021, 6.167, 7.919], [2.959, 4.298, 13.171], [9.468, 4.225, 10.928], [6.259, 9.208, 10.799], [10.425, 10.049, 16.412], [6.79, 3.488, 13.58], [0.871, 6.907, 13.108], [6.9, 4.148, 10.555], [2.45, 4.68, 5.709], [6.457, 4.384, 7.941], [3.416, 8.642, 6.173], [3.221, 0.674, 7.352], [8.274, 5.855, 9.17], [1.993, 8.897, 6.969], [6.089, 3.212, 6.89], [4.175, 1.931, 14.965], [8.752, 9.887, 7.234], [2.376, 6.126, 6.404], [6.188, 8.374, 7.724], [5.011, 3.895, 5.886], [3.636, 1.515, 9.768], [5.377, 4.15, 11.03], [4.518, 1.191, 11.081], [9.232, 0.253, 5.935], [8.184, 5.14, 10.63], [1.363, 6.784, 10.255], [0.744, 7.982, 7.496], [3.233, 3.182, 7.705], [9.786, 8.64, 7.407], [0.908, 7.731, 9.072], [7.53, 5.58, 7.728], [8.826, 3.444, 6.514], [0.48, 1.343, 7.552], [0.002, 1.269, 5.993], [3.533, 9.895, 5.143], [4.327, 4.578, 9.835], [3.462, 3.5, 6.106], [7.404, 2.807, 6.042], [4.726, 8.61, 7.107], [8.807, 0.345, 8.554], [3.287, 2.171, 5.199], [5.591, 3.935, 16.06], [3.953, 1.818, 8.254], [5.024, 2.67, 11.57], [2.821, 0.724, 5.746], [5.266, 5.241, 12.218], [9.991, 2.781, 5.586], [9.374, 10.602, 17.604], [9.069, 2.975, 8.056], [7.759, 2.166, 13.699], [6.768, 6.92, 7.306], [9.789, 1.638, 8.613], [0.836, 6.633, 6.566], [1.412, 3.945, 13.446], [7.237, 9.408, 7.06], [7.832, 9.254, 11.181], [10.214, 1.851, 10.156], [0.829, 2.951, 12.289], [3.229, 7.18, 5.492], [1.272, 0.677, 5.232], [8.019, 6.18, 11.885], [6.513, 1.691, 17.024], [6.08, 8.495, 9.332], [7.404, 7.637, 14.344], [7.544, 3.919, 18.571], [8.963, 1.968, 20.088], [10.123, 5.478, 23.667], [2.066, 5.483, 23.706], [7.634, 3.735, 21.898], [0.747, 2.629, 16.659], [0.918, 0.228, 23.287], [6.116, 1.96, 19.904], [10.16, 3.727, 21.71], [2.067, 8.977, 23.706], [3.765, 9.106, 19.954], [4.868, 5.489, 23.648], [5.14, 0.27, 19.612], [3.498, 8.982, 22.172], [9.588, 3.753, 19.316], [2.553, 3.554, 19.266], [5.025, 6.32, 14.504], [4.869, 1.989, 23.65], [1.284, 10.289, 19.15], [10.16, 7.229, 21.71], [4.909, 7.234, 21.69], [1.936, 7.505, 18.996], [6.894, 0.776, 13.806], [8.751, 5.485, 22.194], [2.34, 7.448, 13.41], [8.75, 1.985, 22.194], [0.918, 7.23, 23.289], [7.636, 7.237, 21.899], [6.159, 0.237, 23.282], [4.868, 8.987, 23.646], [5.535, 7.697, 15.929], [0.92, 3.729, 23.289], [2.38, 0.229, 21.888], [4.908, 3.732, 21.693], [9.278, 9.512, 15.393], [9.442, 7.141, 18.06], [3.378, 1.985, 20.118], [6.16, 3.736, 23.281], [6.222, 6.29, 19.267], [4.037, 0.392, 17.846], [7.308, 5.487, 23.711], [0.71, 2.454, 18.863], [2.382, 3.732, 21.891], [10.123, 8.986, 23.666], [0.169, 6.834, 19.618], [3.57, 5.257, 20.086], [2.07, 1.979, 23.706], [4.582, 3.654, 18.433], [6.16, 7.237, 23.278], [0.978, 8.875, 16.766], [9.607, 3.651, 17.232], [7.595, 7.723, 19.0], [7.579, 3.562, 16.571], [2.598, 3.088, 17.233], [3.499, 1.982, 22.174], [7.31, 1.988, 23.716], [7.632, 0.239, 21.9], [5.925, 3.894, 19.785], [7.308, 8.988, 23.712], [3.498, 5.484, 22.174], [2.525, 9.218, 18.123], [2.38, 7.232, 21.887], [8.75, 8.988, 22.192], [9.111, 8.906, 20.032], [4.17, 7.829, 17.346], [8.033, 5.309, 15.575], [4.907, 0.235, 21.693], [10.128, 1.979, 23.662], [10.158, 0.226, 21.707], [9.982, 0.28, 19.565], [4.538, 2.229, 16.939], [4.271, 7.085, 19.408], [0.497, 7.181, 11.516], [4.828, 0.304, 13.867], [6.491, 9.361, 19.24], [0.592, 5.346, 13.335], [7.046, 5.617, 13.732], [3.68, 0.507, 12.252], [5.424, 9.541, 15.342], [1.093, 3.423, 14.914], [4.118, 6.968, 12.573], [9.095, 7.259, 15.888], [8.432, 2.173, 15.199], [7.441, 10.548, 16.012], [0.8, 0.814, 15.965], [8.942, 5.61, 20.116], [8.506, 8.18, 12.678], [0.853, 4.973, 19.343], [4.623, 3.901, 14.23], [10.145, 7.642, 13.851], [7.229, 8.051, 16.971]]}, "notes_on_the_results": {"known_limit": "Where our DFT code holds a lanthanide's 4f shell in the core, it uses pslibrary's PAW files with an added f projector. That projector was set by agreement with VASP, so a repeat in VASP isn't wholly independent. "}, "run_times": ["melt and quench of 2 cells with the learned potential PET-MAD, 64 runs (164 atoms): 1,989 to 6,169 s each on 4 vCPUs (AMD EPYC, Intel Xeon).", "r²SCAN relaxation in our DFT code, 128 runs (164 atoms): 141 to 1,187 s each on 16 vCPUs (AMD EPYC, Intel Xeon).", "HSE06 single point in our DFT code, 4 runs (164 atoms): 423 to 1,317 s each on 16 vCPUs (AMD EPYC, Intel Xeon)."]}